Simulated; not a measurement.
{"formula": "Pd5InSi", "space_group": "P4/mmm", "property": "electric field gradients and quadrupole couplings", "method": {"name": "r²SCAN", "program": "our DFT code", "known_error": "In our tests on 74 crystals, 83 quadrupole couplings of various elements lay typically 10% from the measured ones, and within 25% four times in five, though small ones can be far off."}, "notes": ["The gradients are for atoms at rest. Vzz is the tensor's principal value of largest size. A coupling is the size of eQVzz/h, for the isotope's tabulated quadrupole moment Q (Stone, IAEA, INDC(NDS)-0833, 2021). A site's number counts its element's sites in the structure's order.", "Spin–orbit coupling is left out, which can move the gradients at and beside In. In our tests it moved some heavy elements' by next to nothing, and Bi's in Bi₂Se₃ by over half."], "caution": "Some of these results are doubtful; see the notes after them.", "values": {"sites": {"Pd1": {"Vzz_1e21_V_per_m2": -6.39, "asymmetry": 0.0, "isotope": "105Pd", "quadrupole_coupling_size_MHz": 102, "highest_NQR_line_MHz": 30.6}, "Pd2": {"Vzz_1e21_V_per_m2": -1.84, "asymmetry": 0.57, "isotope": "105Pd", "quadrupole_coupling_size_MHz": 29.4, "highest_NQR_line_MHz": 8.34}, "In": {"Vzz_1e21_V_per_m2": -1.08, "asymmetry": 0.0, "Vzz_axis": "along c", "isotope": "115In", "quadrupole_coupling_size_MHz": 20.2, "highest_NQR_line_MHz": 3.36}, "Si": {"Vzz_1e21_V_per_m2": -0.24, "asymmetry": 0.0}}}, "structure": {"cell": {"a": 3.974, "c": 6.938}, "sites": [["Pd", "1a", 0, 0, 0], ["Pd", "4i", 0, 0.5, 0.2965], ["In", "1c", 0.5, 0.5, 0], ["Si", "1b", 0, 0, 0.5]], "relaxed_in": "r²SCAN", "starting_structure": "a calculated one, made by putting other elements into a structure from the Materials Project or the Crystallography Open Database and relaxing it with the learned potential PET-OMat"}, "ground_state": {"method": "r²SCAN", "program": "our DFT code", "energy_above_hull_meV_per_atom": 0, "magnetic_order": "none"}, "notes_on_the_results": {"notes": ["At In, a coarser mesh of k-points changes the gradient by 11%.", "By Löwdin's projections, In's p orbital along the axis of Vzz holds 0.73 electrons, and the two across it 0.67 each on average. These counts move charge from anions to cations, so they compare only between sites with like neighbours, and to about 0.03 electron. In our tests an imbalance of under 0.2 electron followed the gradient poorly.", "The gradient at Pd1 and Pd2 is what is left of large parts that cancel. In our repeats of gradients over 0.3 × 10²¹ V/m² that passed our other checks, our DFT code's and VASP's sizes differed by over a quarter at 3 of 36 sites of Pd and 12 of 55 of Pt.", "At Pd1, Pd2 and Si, a coarser mesh of k-points may change the gradient by up to a quarter, or by 0.04 × 10²¹ V/m² where it is small."]}, "run_times": {"this_property": ["Our DFT code, r²SCAN single point with electric field gradients (7 atoms, 3,584 k-points): 11 s on 16 vCPUs (AMD EPYC).", "Our DFT code, r²SCAN single point with electric field gradients (7 atoms, 1,690 k-points): 23 s on 4 vCPUs (AMD EPYC).", "Our DFT code, r²SCAN single point (7 atoms, 810 k-points): 17 s on 4 vCPUs (AMD EPYC).", "Together these used 5.6 vCPU-minutes."]}}